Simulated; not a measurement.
{"formula": "Na2ScInS4", "space_group": "P2/m", "property": "Bader charges", "method": {"name": "r²SCAN, with Bader's analysis of the density", "program": "our DFT code", "known_error": "In our tests on over 100 crystals, our DFT code's and VASP's mean charges of an element differed by 0.01 e in the median, and by about 0.3 e at most, in perchlorates, where our DFT code's match a calculation with all the electrons."}, "notes": ["Sites are numbered by element in the order of the structure's list, and are given only where an element's atoms differ by 0.05 e or more.", "A Bader charge is not an oxidation state: in a salt it's usually smaller, and in an alloy it also counts how the atoms share the space.", "Our own script averages the atoms' charges, and gives any maximum of the density on a bond between two like atoms of a non-metal or metalloid to those atoms.", "The remaining notes are on the crystal's structure and ground state.", "The gap in r²SCAN is typically 20 to 30% too narrow, by our tests."], "structure": {"cell": {"a": 6.59, "b": 3.785, "c": 6.973, "beta": 108.65}, "sites": [["Na", "1a", 0, 0, 0], ["Na", "1e", 0.5, 0.5, 0], ["Sc", "1f", 0, 0.5, 0.5], ["In", "1g", 0.5, 0, 0.5], ["S", "2m", 0.2337, 0, 0.7195], ["S", "2n", 0.2586, 0.5, 0.2809]], "relaxed_in": "r²SCAN", "starting_structure": "a calculated one from the Alexandria database"}, "values": {"mean_charges_e": {"Na": 0.86, "Sc": 1.91, "In": 1.47, "S": -1.28}, "charges_of_unlike_sites_e": {"S1": -1.32, "S2": -1.23}, "mean_basin_volumes_Å3": {"Na": 9.1, "Sc": 10.2, "In": 14.9, "S": 30.4}}, "ground_state": {"method": "r²SCAN", "program": "our DFT code", "energy_above_hull_meV_per_atom": 18, "magnetic_order": "none"}, "run_times": {"this_property": ["Our DFT code, r²SCAN single point with Bader charges (8 atoms, 240 k-points): 24 s on 4 vCPUs (Intel Xeon)."]}}